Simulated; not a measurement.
{"formula": "Cs2SF6", "space_group": "P-3m1", "property": "electric field gradients and quadrupole couplings", "method": {"name": "r²SCAN", "program": "dft", "known_error": "In our tests on 74 crystals, 83 quadrupole couplings of various elements lay typically 10% from the measured ones, and within 25% four times in five, though small ones can be far off."}, "notes": ["The gradients are for atoms at rest. Vzz is the tensor's principal value of largest size. A coupling is the size of eQVzz/h, for the isotope's tabulated quadrupole moment Q (Stone, IAEA, INDC(NDS)-0833, 2021).", "The remaining notes are on the crystal's structure and ground state.", "The gap of a halide in r²SCAN is typically 25 to 35% too narrow, by our tests."], "caution": "The crystal's structure or ground state is in some doubt; see the notes after the results.", "values": {"sites": {"Cs": {"Vzz_1e21_V_per_m2": 3.5, "asymmetry": 0.0, "isotope": "133Cs", "quadrupole_coupling_size_MHz": 0.29, "highest_NQR_line_MHz": 0.062}, "S": {"Vzz_1e21_V_per_m2": -0.053, "asymmetry": 0.0, "Vzz_axis": "along c", "isotope": "33S", "quadrupole_coupling_size_MHz": 0.09, "highest_NQR_line_MHz": 0.045}, "F": {"Vzz_1e21_V_per_m2": 15.8, "asymmetry": 0.04}}}, "structure": {"cell": {"a": 6.17, "c": 5.035}, "sites": [["Cs", "2d", "1/3", "2/3", 0.2968], ["S", "1a", 0, 0, 0], ["F", "6i", 0.1448, 0.8552, 0.7927]], "relaxed_in": "r²SCAN", "starting_structure": "a calculated one from the Open Quantum Materials Database"}, "ground_state": {"method": "r²SCAN", "program": "dft", "energy_above_hull_meV_per_atom": 65, "magnetic_order": "none"}, "notes_on_the_results": {"notes": ["By Löwdin's projections, S's p orbital along the axis of Vzz holds 0.76 electrons, and the two across it 0.76 each on average. These counts move charge from anions to cations, so they compare only between sites with like neighbours, and to about 0.03 electron. In our tests an imbalance of under 0.2 electron followed the gradient poorly.", "The remaining notes are on the crystal's structure and ground state.", "Another structure of this formula, one from Alexandria in space group Fm-3m, lies 7 meV per atom below the crystal."]}, "run_times": {"this_property": ["r²SCAN single point with electric field gradients (9 atoms, 252 k-points): 9 s on 4 vCPUs (Intel Xeon).", "r²SCAN single point (9 atoms, 252 k-points): 6 s on 4 vCPUs (AMD EPYC).", "Together these used 60 vCPU-seconds."]}}